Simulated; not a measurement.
{"formula": "PbS", "space_group": "Cmcm", "property": "point defect", "of": {"defect": "S vacancy"}, "method": {"name": "r²SCAN+rVV10 supercell at one k-point, searched from several starting structures in PBEsol, corrected for its size, and set against HSE06's band edges", "program": "VASP 6.6.1, with our DFT code for the band edges and the permittivity, and pydefect 0.10.1 for the correction", "known_error": "Seven anion vacancies' levels were 0.6 eV from measured ones on average; formation energies were 0.5 eV off for Schottky and Frenkel pairs, nearly all in halides, and a like calculation of neutral oxygen vacancies was 0.8 eV off."}, "notes": ["The remaining notes are on the crystal's structure and ground state.", "Without spin–orbit coupling, the gap in r²SCAN+rVV10 of a compound of Pb, Bi or Po can be far wider than the real one, as it is in PbTe and Bi₂Te₃.", "With spin–orbit coupling a gap in r²SCAN+rVV10 is usually too narrow, so it needn't be nearer the real one than the gap without."], "caution": "Some of these results are doubtful; see the notes after them.", "structure": {"cell": {"a": 4.131, "b": 11.734, "c": 4.258}, "sites": [["Pb", "4c", 0, 0.1275, 0.25], ["S", "4c", 0, 0.3562, 0.25]], "relaxed_in": "r²SCAN+rVV10", "starting_structure": "a calculated one from the Materials Project"}, "values": {"host_band_gap_eV": 1.61, "stable_charges": [2, 1, 0], "further_charges_may_be_stable": true, "transition_levels": [{"charges": "+2/+1", "above_valence_band_eV": 0.95, "below_conduction_band_eV": 0.66}, {"charges": "+1/0", "above_valence_band_eV": 1.0, "below_conduction_band_eV": 0.61}], "formation_energy_with_fermi_level_at_valence_band_top_eV": {"+2": -1.0, "+1": -0.05, "0": 0.95}, "formation_energy_with_fermi_level_in_mid_gap_eV": 0.61, "growth_for_these_energies": {"favours_the_defect": "most", "chemical_potentials_from_elements_at_0_K_eV": {"S": -1.3}, "in_equilibrium_with": ["elemental Pb"]}, "opposite_growth": {"chemical_potentials_from_elements_at_0_K_eV": {"S": 0.0}, "in_equilibrium_with": ["elemental S"], "adds_to_formation_energy_eV": 1.3}, "unpaired_electrons": {"+2": 0, "+1": 1, "0": 0}, "capture_of_a_carrier": {"charge_before": 1, "captures": "hole", "zero_phonon_line_eV": 0.95, "relaxation_energy_eV": 0.62, "mean_phonon_energy_meV": 12, "huang_rhys_factor": 52.7, "classical_barrier_to_nonradiative_capture_eV": 0.04, "emission_peak_if_radiative_eV": null, "emission_width_at_300_K_eV": null}}, "ground_state": {"method": "r²SCAN+rVV10", "program": "our DFT code", "energy_above_hull_meV_per_atom": 19, "magnetic_order": "none"}, "notes_on_the_results": {"notes": ["Charges from +2 to 0 were calculated, in a supercell of 48 atoms whose images lie 11.7 Å apart. There, at one mean-value k-point, away from Γ, VASP relaxed seven defect structures with PBEsol, and then, with r²SCAN+rVV10, the best at each charge that the defect held. A relaxation stops, often at its first step in the second functional, once it is predicted to gain under 4 meV more in the first or 8 meV in the second, and that gain is counted. One that runs out of steps may have up to 50 meV left. The size correction (after Kumagai and Oba) uses a static permittivity taken as 16 to over 200 by axis. In our DFT code's perturbation theory with r²SCAN a polar vibration is too near zero in frequency to fix the permittivity, and that vibration is taken as real and very soft.", "Aligned by the mean electrostatic potential, HSE06's valence-band top lies 0.19 eV below r²SCAN+rVV10's, and its conduction-band bottom 0.09 eV above r²SCAN+rVV10's, whose gap is 1.33 eV with the supercell's settings. These values leave out spin–orbit coupling, which narrows the ground state's gap by 0.28 eV. Unless it is said below, a deep level stays put while those edges move, so its depth changes by that edge's shift.", "At a charge of +2, its 5 nearest Pb (at first 2.68 to 2.97 Å away) move by 0.1 to 0.5 Å outwards. At a charge of +1, with one unpaired electron and 46% of the atoms' spin on one Pb, its 5 nearest Pb (at first 2.68 to 2.97 Å away) move by up to 0.1 Å outwards and 0.3 Å inwards. At a charge of 0, its 5 nearest Pb (at first 2.68 to 2.97 Å away) move by up to 0.3 Å inwards.", "At a charge of +1 the defect can capture a hole from the valence-band top, which frees 0.95 eV. The atoms then move, by 12.8 amu^½ Å in mass-weighted distance, and give 0.62 eV to phonons, so the emission peaks at 0.33 eV. Of that relaxation, 0.08 eV is the correction for the cell's size, mostly for the ions' polarisation beyond it. The motion and its forces are only those within the cell. By the forces that set off that motion, the phonons' mean energy is 12 meV, and so the Huang–Rhys factor is 53. That makes the band 0.20 eV wide at half its height in the cold, and 0.43 eV at 300 K. The two states' parabolas cross 0.04 eV up, which is the classical barrier to capture without light. Any error in HSE06's gap passes into these energies. Stiff modes rule the phonons' mean energy, so the Huang–Rhys factor is a lower bound. By these energies so much of what the capture frees goes to phonons that it would hardly give light, so its peak and width are only for information. In our tests in GaN, this method's emission peaks were 0.15 to 0.9 eV too low.", "No run was made at a negative charge, since the search stops where PBEsol shows no level of the defect's own for more electrons, so such a state isn't ruled out.", "With the Fermi level less than 0.50 eV above the valence-band top its energy is below zero, so it would form until it had pushed the Fermi level back.", "The charge +1 is stable by only 0.02 eV, which is within this method's error, so it may not be stable at all.", "The remaining notes are on the crystal's structure and ground state.", "The crystal lies 19 meV per atom above another structure of this formula, a measured one (COD 9013402) in space group Fm-3m."]}, "run_times": {"this_property": ["Our DFT code, r²SCAN single point, 2 runs (4 atoms): 4 s (420 k-points) and 5 s (120 k-points) on 4 vCPUs (AMD EPYC).", "Our DFT code, r²SCAN single point with band energies, 5 runs (4 atoms): from 4 s (120 k-points, bands at 21 k-points) to 7 s (120 k-points, bands at 116 k-points) on 4 vCPUs (AMD EPYC), summing to 27 s.", "Our DFT code, HSE06 single point with band energies (4 atoms, 300 k-points, bands at 9 k-points): 1.7 min on 16 vCPUs (AMD EPYC).", "Our DFT code, r²SCAN DFPT Γ-point phonons, permittivity and Born charges with their ground state (4 atoms, 216 k-points, 1,056-point k-mesh for the density and further k-points of its own for the field's response): 35 s on 16 vCPUs (AMD EPYC).", "Our DFT code, r²SCAN DFPT Γ-point phonons with their ground state (4 atoms, 864 k-points): 26 s on 16 vCPUs (AMD EPYC).", "pydefect, finite-size charge corrections, 8 runs: 2 to 3 s each on 4 vCPUs (AMD EPYC), summing to 22 s.", "Its runs, timed or not, include those on the perfect crystal, and any on an element, but not those behind its hull of competing phases."]}}